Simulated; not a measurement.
{"formula": "TaWSi4", "space_group": "C2/m", "property": "plasma frequency and Fermi velocity", "method": {"name": "r²SCAN", "program": "The DFT code and BoltzTraP2 26.3.1", "known_error": "In our tests on 28 metals, its plasma frequencies missed the measured ones by 13% in the median and were mostly too high, most of all in the magnets Fe and FeSn, at 1.7 and 2.6 times the measured."}, "notes": ["BoltzTraP2 interpolated the bands from 746 irreducible k-points. The sums over the Fermi surface are at 300 K, without spin–orbit coupling. The plasma frequency is Drude's, unscreened. All electrons are taken to have one mean free path λ, which isn't calculated. Correlations that make electrons heavier are left out."], "values": {"plasma_frequency_eV": 4.36, "rms_fermi_velocity_1e5_m_per_s": 6.68, "resistivity_times_mean_free_path_1e-16_ohm_m2": 18.0, "lowest_plasma_frequency_eV": 3.24, "highest_plasma_frequency_eV": 4.93, "resistivity_times_mean_free_path_along_best_axis_1e-16_ohm_m2": 14.7, "resistivity_times_mean_free_path_along_worst_axis_1e-16_ohm_m2": 28.6}, "structure": {"cell": {"a": 8.594, "b": 3.237, "c": 6.489, "beta": 112.08}, "sites": [["Ta", "2a", 0, 0, 0], ["W", "2c", 0, 0, 0.5], ["Si", "4i", 0.3338, 0, 0.1713], ["Si", "4i", 0.3337, 0, 0.6631]], "relaxed_in": "r²SCAN", "starting_structure": "a calculated one from the Alexandria database"}, "ground_state": {"method": "r²SCAN", "program": "dft", "energy_above_hull_meV_per_atom": 38, "magnetic_order": "none"}, "notes_on_the_results": {"notes": ["The plasma frequency is 4.93 eV along b, 4.72 along c and 3.24 normal to the bc plane, with a root mean square of 4.36. On their own k-mesh, these sums have 0.23 states per eV and atom at the Fermi level.", "The resistivity times λ is 14.7 × 10⁻¹⁶ Ω m² along b, 15.6 at 2° from c and 28.6 at 2° from the normal to the bc plane, with a harmonic mean of 18.0."]}, "run_times": {"this_property": ["r²SCAN single point with band energies (6 atoms, 576 k-points, bands at 256 k-points): 13 s on 4 vCPUs (AMD EPYC).", "r²SCAN single point with band energies, 2 runs (6 atoms, 576 k-points): 6 s (bands at 320 k-points) and 8 s (bands at 746 k-points) on 16 vCPUs (AMD EPYC).", "BoltzTraP2, band interpolation and Boltzmann transport, 2 runs (6 atoms): 8 s (4 bands, 256 irreducible k-points) and 10 s (5 bands, 746 irreducible k-points) on 4 vCPUs (AMD EPYC).", "Together these used 5.8 vCPU-minutes."]}}